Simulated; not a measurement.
{"formula": "Sr6Bi2NS", "space_group": "Fm-3m", "property": "relaxed structure and formation energy", "method": {"name": "r²SCAN+rVV10", "program": "our DFT code"}, "notes": ["A learned potential took the relaxation's first steps, and DFT finished it. No distortion of lower symmetry was looked for, except any that an order of spins or orbitals brings, so the crystal may be unstable against one.", "The values with spin–orbit coupling rest on a further run, with no atom moved. All the others leave it out. In our tests on six compounds, our DFT code and VASP differed by 0.01 eV per atom on average in the coupling's effect on the formation energy.", "The hull is built from a list of measured and predicted phases of these elements, in the same method. Most of those were relaxed by a learned potential and then loosely by DFT, which in a few left the potential's cell as it was.", "Without spin–orbit coupling, which lowers free atoms of Tl, Pb, Bi and Po, the cohesive energy is too high.", "The states at the Fermi level are averaged over about 0.1 eV.", "Our list of phases has no other structure of this formula, so none was compared."], "structure": {"cell": {"a": 10.829}, "sites": [["Sr", "24e", 0.2358, 0, 0], ["Bi", "8c", 0.25, 0.25, 0.25], ["N", "4a", 0, 0, 0], ["S", "4b", 0.5, 0.5, 0.5]], "relaxed_in": "r²SCAN+rVV10", "before_relaxation": {"source": "a calculated one from the Alexandria database", "space_group": "I4/mmm", "cell": {"a": 7.77, "c": 10.901}, "sites": [["Sr", "4e", 0, 0, 0.2357], ["Sr", "8h", 0.236, 0.236, 0], ["Bi", "4d", 0, 0.5, 0.25], ["N", "2a", 0, 0, 0], ["S", "2b", 0, 0, 0.5]]}}, "values": {"formation_energy_eV_per_atom": -1.251, "energy_above_hull_meV_per_atom": 94, "cohesive_energy_eV_per_atom": 3.71, "band_gap_eV": 0.0, "states_at_fermi_level_per_eV_per_atom": 0.3, "unenhanced_sommerfeld_coefficient_mJ_per_K2_per_mol_of_atoms": 0.72, "density_g_per_cm3": 5.18, "volume_Å3_per_atom": 31.74, "magnetic_order": "none", "formation_energy_with_spin_orbit_eV_per_atom": -1.234, "band_gap_with_spin_orbit_eV": 0.0, "states_at_fermi_level_with_spin_orbit_per_eV_per_atom": 0.31, "dimensions_of_bonding": 3, "is_polar": false, "nearest_neighbours_Å": {"Sr–N": 2.55, "Sr–S": 2.86, "Sr–Bi": 3.83}, "neighbours": {"Sr": "1 N at 2.55 Å, 1 S at 2.86 Å (N–Sr–S 180°), 4 Sr at 3.61 Å and 4 Bi at 3.83 Å", "Bi": "12 Sr at 3.83 Å [cuboctahedron]", "N": "6 Sr at 2.55 Å [NSr₆ octahedron]", "S": "6 Sr at 2.86 Å [SSr₆ octahedron]"}, "lowest_mixture_of_other_formulas": [{"formula": "Sr3BiN", "space_group": "Pm-3m", "share_of_atoms": 0.5, "formation_energy_eV_per_atom": -1.11, "structure_is_from": "the Materials Project"}, {"formula": "Sr5Bi3", "space_group": "P6_3/mcm", "share_of_atoms": 0.267, "formation_energy_eV_per_atom": -1.096, "structure_is_from": "the Materials Project"}, {"formula": "SrS", "space_group": "Fm-3m", "share_of_atoms": 0.2, "formation_energy_eV_per_atom": -2.489, "structure_is_from": "the Materials Project"}, {"formula": "Sr", "share_of_atoms": 0.033}], "energy_above_that_mixture_meV_per_atom": 94}, "notes_on_the_results": {"notes": ["The crystal's relaxation began in space group I4/mmm with 10 atoms in the primitive cell, and ended within 0.03 Å of the higher symmetry of space group Fm-3m.", "The formation energy is relative to fcc Sr (ferromagnetic in r²SCAN+rVV10, unlike the real metal; the moments lower that metal by about 8 meV per Sr atom), rhombohedral Bi, N₂ molecules and orthorhombic S₈.", "The relaxation ended with a net 0.12 μB in its cell of 10 atoms, which counts as only a trace, so the final run had no spin."], "on_the_method": {"known_error": "On compounds with a large volume per atom in our tests, it missed measured formation enthalpies by 0.06 eV per atom and volumes by 1.7% on average. Its competing phases and elements may have used any of our builds. Put on one zero, their energies agreed within 0.13 meV per atom in nine of ten, but about one magnetic run in fifty ended in another state."}}, "run_times": {"relaxation_and_ground_state": ["The learned potential PET-MAD, first guess at the structure, which DFT may not use (10 atoms): 13 s on 4 vCPUs (Intel Xeon).", "Our DFT code, r²SCAN+rVV10 single point, 3 runs (10 atoms): from 7 s (5×5×5 k-mesh, light settings) to 12 s (5×5×5 k-mesh, spin-polarised, light settings) on 4 vCPUs (AMD EPYC), summing to 30 s.", "Our DFT code, r²SCAN+rVV10 relaxation, 2 runs (10 atoms): 11 s (7×7×7 k-mesh, 4 steps) and 13 s (5×5×5 k-mesh, spin-polarised, 5 steps) on 16 vCPUs (AMD EPYC).", "Our DFT code, r²SCAN+rVV10 single point with band energies (10 atoms, 5×5×5 k-mesh, bands at 94 k-points): 17 s on 16 vCPUs (AMD EPYC).", "Our DFT code, r²SCAN+rVV10 single point with density of states (10 atoms, 75 k-points, 600-point k-mesh for the density of states): 10 s on 16 vCPUs (AMD EPYC).", "Our DFT code, r²SCAN+rVV10+SOC single point with density of states (10 atoms, 75 k-points, 600-point k-mesh for the density of states): 20 s on 16 vCPUs (AMD EPYC).", "Together these used 22 vCPU-minutes."]}}